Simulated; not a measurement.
{"subject": "A step of wet etching: the Ga–As bond of Ga(OH)₂(H₂O)–AsH₂, attacked in water by HF, with no further water molecules", "context": "The cluster is a free molecule that stands for one site of GaAs, with no lattice to hold it. A metal starts with at most four neighbours here, fewer than it has in many solids, and so may react far more easily than its film. Its levels include its uptake of water, which is taken to be fast, so they aren't like for like with a nonmetal's. It can take up only the case's own few waters, which it shares with any second metal, so it may still have too few. The etchant is met in dilute HF. Clusters and etchants are crossed systematically, so this needn't be a workable etch, and one step's rate isn't a film's etch rate.", "cluster_smiles": "[OH][Ga:1]([OH])(<-[OH2])[AsH2:2]", "etchant_smiles": "[FH:3]", "numbered_atoms": "1 is the centre, 2 leaves it, and 3 or an atom like it attacks. Protons on N, O, S and halogens are free to move, so the names are of the starting forms.", "total_charge": 0, "method": {"search": "A learned potential (OrbMol-v2), with a correction for the solvent that we fitted to DFT, searched at random for the complexes, intermediates and saddles, with protons passing directly or by way of the other molecules. It kept only paths on which the named etchant breaks the named bond, though a water may bind the centre too, and which leave the cluster's other bonds whole. So an attack by another of the molecules, on another bond or on a capping group may be faster. Most of that search ran on a quicker network that we taught to copy the potential, which then refined the lowest. A second search tried more of the waters on each metal, and other ways of sharing them and their protons, at the minima and saddles of the likelier paths, and a third did so again at those that then seemed to decide the barrier. DFT converged those that seemed clearly lower, and ωB97M-V chose among them. B3LYP-D4 binds each of a metal's ligands about 10 kJ/mol more weakly than ωB97M-V. That, and its liking for H₃O⁺, were then allowed for in choosing those forms, the paths and the side wells. All structures are closed shells, so no path by way of radicals, or of the solid's own electrons and holes, was searched.", "structures_and_vibrations": "B3LYP-D4 in PySCF, in a C-PCM continuum of water with SMD's radii (but at least 2 Å for metals), then converged the lowest candidates, followed each saddle downhill to both its ends by relaxations in short steps, and gave the vibrations, by differences of its forces. Its basis is def2-SVP on H to F, and def2-TZVP on heavier atoms without the main groups' f functions, with diffuse functions on N, chalcogens and halogens. Every structure, vibration and energy here is from DFT or beyond. ", "energies": "Final energies are single points by PySCF, in the def2-TZVPD basis with density fitting, in SMD's continuum of water at 25 °C, with SMD18's radii for Br and I and at least 2 Å for each metal. Elements past Kr have def2's scalar-relativistic core potentials, and there is no other relativity, no spin–orbit coupling and no counterpoise correction. The second continuum is C-PCM, with 1.2 times the van der Waals radii (1.32 Å for H, and at least 2.4 Å for metals) and no surface tensions. The values in a vacuum are on the same structures. There most ions with two or more negative charges don't bind their last electrons, which only the basis holds in. CCSD(T) is a composite estimate of its basis limit in a vacuum, with ωB97M-V's solvation energy added: Hartree–Fock in quadruple zeta, MP2's correlation extrapolated from triple and quadruple zeta (both by PySCF), and Psi4's DLPNO-CCSD(T) less its local MP2 in triple zeta, with its normal cut-offs, but for a tight one on pairs and looser ones on triples. The bases are jun-cc-pV(n+d)Z for H, B to F and Al to Cl, cc-pwCVnZ for the d block, and aug-cc-pwCVnZ less its highest diffuse shell for the heavier p block, with core potentials from Cu on. The d block's outer cores and the heavier p block's d shells are correlated, and other cores are frozen. On 14 small reactions of ours, the local approximation was 0.014 eV (0.6% of their mean size) from canonical CCSD(T) on average, and at most 0.04 eV (3%), and bound every complex a little too weakly.", "charges_and_bond_orders": "Charges, Wiberg's bond orders (both in intrinsic atomic orbitals) and frontier levels are ωB97M-V's in SMD. Atoms are numbered by their lines in that point's own structure, and angles are in degrees.", "free_energies": "A free energy adds to each method's energy the zero-point and thermal terms of a rigid rotor and harmonic oscillator, with Grimme's free-rotor entropy for soft modes, at 1 mol/L. Each state is the lowest arrangement that was found for it, with no symmetry number or entropy of conformers, so values are for one bond. Changes of conformer and of hydrogen bonds, the moves of protons away from an intermediate's centre or within the reactants' and products' complexes, and a metal's uptake of water are all taken to be fast.", "barriers_and_rates": "The barrier is the largest rise in free energy along the path, from the separate reactants, their complex, or any intermediate that is reached before that rise's top. B3LYP-D4, with estimated thermal terms, judges which minima off the path are so reached. But where such a minimum seemed deep enough to raise the barrier, and its way in lay within about 30 kJ/mol of that top, ωB97M-V at 25 °C settles it for all methods. Every method's barrier is along the path that is lowest by ωB97M-V, which needn't be its own lowest. Rates are Eyring's, with no tunnelling or recrossing. The continuum is that of pure water at 25 °C at every temperature, which is a rough stand-in for a hot or concentrated bath, and its own entropy is counted in the energy. Bringing molecules together costs a gas's entropy here, so a barrier from the separate reactants probably grows too fast with temperature, by roughly 15 kJ/mol in 100 K, and these rates give no reliable activation energy."}, "known_errors": "These calculations missed their check against measurements, in every method. On 31 measured rates of molecules in water, ωB97M-V's barriers are 13 kJ/mol (17%) off on average, which is over a hundredfold in rate. It orders 49 of 53 clearly different pairs of molecules' rates rightly, but its differences are about as far off as the measured ones are large. Against 19 etch rates of Si, Ge and their compounds, each taken as one site's barrier, it's 27 kJ/mol (30%) off, and orders only 16 of 21 clear pairs rightly, so it doesn't predict selectivities. Its 22 activation energies are 30 kJ/mol (51%) too low on average. No molecule tested an oxidation, fluoride's attack on Si, or any bond of Si or Ge but Si–O, and nothing tested HfO₂, ZrO₂, a low-k film or any III–V compound but AlN. For metals, ωB97M-V's barriers are 15 kJ/mol (29%) too low on average for eight exchanges on dissolved Al and Ga. Against nine etch rates of metals' oxides they are 44 (54%) too low, and order only 8 of 14 clear pairs rightly. In our own tests, three new searches in place of the one, with an earlier and less thorough way of following them up, moved 102 barriers by 4 kJ/mol (6%) on average, 13 of them by over 10, and by at most 26. Converging and vibrating the structures again in a triple-zeta basis on every atom moved 21 smaller cases' barriers by 1.2 kJ/mol (1.4%) on average, and by at most 4. The forces leave out the grid's response. Adding it, on a finer grid, moved 34 structures' free energies by 0.3 kJ/mol on average (0.4% of a typical barrier), and by at most 3.", "separate_reactants": {"about": "The zero of every level is the cluster alone at 1 mol/L, and the etchant together with its waters at 1 mol/L, each in the continuum. Its metal has taken up no more water there, so the other levels include any that it then binds.", "cluster": {"centre": "Ga2", "centre's_charge": 1.08, "centre's_neighbours": [{"atoms": "Ga2–As5", "group": "AsH₂, which leaves", "length_ang": 2.428, "bond_order": 0.95, "charge": -0.14}, {"atoms": "Ga2–O1", "group": "OH", "length_ang": 1.856, "bond_order": 0.68, "charge": -0.94, "hydrogen_bonds_accepted": 0, "angle_from_the_leaving_atom": 122}, {"atoms": "Ga2–O3", "group": "OH₂", "length_ang": 2.097, "bond_order": 0.33, "charge": -0.68, "hydrogen_bonds_accepted": 0, "angle_from_the_leaving_atom": 106}, {"atoms": "Ga2–O4", "group": "OH", "length_ang": 1.854, "bond_order": 0.68, "charge": -0.94, "hydrogen_bonds_accepted": 0, "angle_from_the_leaving_atom": 123}], "highest_filled_eV": -8.891, "lowest_empty_eV": 0.555}, "etchant_with_its_waters": {"molecules": "HF", "highest_filled_eV": -14.328}}, "mechanism": "binding first: the metal takes a new group, beside its waters or in place of one, and the bond breaks afterwards", "lowest_path_found": [{"point": "the reactants' complex", "molecules": "AsGaH₇O₃⁺ + F⁻", "free_energy_at_25_C_kJ_per_mol": {"ωB97M-V": -9.3, "PBE0-D3(BJ)": -16.7, "r²SCAN-D4": -20.6, "LC-ωPBE-D3(BJ)": -11.4, "CCSD(T)": 0.6, "ωB97M-V in C-PCM": -6.6}, "energy_without_thermal_terms_by_ωB97M-V_kJ_per_mol": -55.0, "centre": "Ga2", "centre's_charge": 1.1, "centre's_neighbours": [{"atoms": "Ga2–As5", "group": "AsH₂, which leaves", "length_ang": 2.413, "bond_order": 1.0, "charge": -0.09}, {"atoms": "Ga2–O1", "group": "OH", "length_ang": 1.84, "bond_order": 0.71, "charge": -0.93, "hydrogen_bonds_accepted": 0, "angle_from_the_leaving_atom": 128}, {"atoms": "Ga2–O3", "group": "OH₂", "length_ang": 2.01, "bond_order": 0.41, "charge": -0.72, "hydrogen_bonds_accepted": 0, "angle_from_the_leaving_atom": 117}, {"atoms": "Ga2–O4", "group": "OH₂", "length_ang": 1.993, "bond_order": 0.43, "charge": -0.72, "hydrogen_bonds_accepted": 0, "angle_from_the_leaving_atom": 114}], "imaginary_modes_counted_as_real_per_cm": ["40i"]}, {"point": "saddle 1", "what": "Between the two ends of its descents, Ga2–F6 forms, Ga2–O3 breaks and H10 moves from F6 to O4.", "unstable_mode_per_cm": "165i", "that_mode_mostly_changes": ["Ga2–F6", "F6–H10"], "free_energy_at_25_C_kJ_per_mol": {"ωB97M-V": 22.1, "PBE0-D3(BJ)": 21.1, "r²SCAN-D4": 13.3, "LC-ωPBE-D3(BJ)": 22.9, "CCSD(T)": 36.1, "ωB97M-V in C-PCM": 22.8}, "energy_without_thermal_terms_by_ωB97M-V_kJ_per_mol": -21.1, "centre": "Ga2", "centre's_charge": 1.07, "centre's_neighbours": [{"atoms": "Ga2–As5", "group": "AsH₂, which leaves", "length_ang": 2.416, "bond_order": 0.98, "charge": -0.1}, {"atoms": "Ga2–O1", "group": "OH", "length_ang": 1.84, "bond_order": 0.71, "charge": -0.93, "hydrogen_bonds_accepted": 0, "angle_from_the_leaving_atom": 135}, {"atoms": "Ga2–O3", "group": "OH₂", "length_ang": 2.07, "bond_order": 0.35, "charge": -0.68, "hydrogen_bonds_accepted": 0, "angle_from_the_leaving_atom": 105}, {"atoms": "Ga2–O4", "group": "OH₂", "length_ang": 2.002, "bond_order": 0.4, "charge": -0.75, "hydrogen_bonds_accepted": 0, "angle_from_the_leaving_atom": 117}, {"atoms": "Ga2–F6", "group": "F", "length_ang": 2.517, "bond_order": 0.16, "charge": -0.71, "hydrogen_bonds_accepted": 1, "angle_from_the_leaving_atom": 93}], "other_changing_bonds": [{"atoms": "O4–H10", "length_ang": 1.072, "bond_order": 0.57}, {"atoms": "F6–H10", "length_ang": 1.34, "bond_order": 0.24}]}, {"point": "intermediate 1", "what": "an intermediate with the bond whole, and a new group other than water on the metal", "molecules": "AsGaH₅O₂F + H₂O", "free_energy_at_25_C_kJ_per_mol": {"ωB97M-V": -37.8, "PBE0-D3(BJ)": -41.2, "r²SCAN-D4": -45.4, "LC-ωPBE-D3(BJ)": -36.2, "CCSD(T)": -30.3, "ωB97M-V in C-PCM": -42.1}, "energy_without_thermal_terms_by_ωB97M-V_kJ_per_mol": -86.3, "centre": "Ga2", "centre's_charge": 1.12, "centre's_neighbours": [{"atoms": "Ga2–As5", "group": "AsH₂, which leaves", "length_ang": 2.419, "bond_order": 0.99, "charge": -0.11}, {"atoms": "Ga2–O3", "group": "OH₂", "length_ang": 2.03, "bond_order": 0.39, "charge": -0.7, "hydrogen_bonds_accepted": 0, "angle_from_the_leaving_atom": 110}, {"atoms": "Ga2–O4", "group": "OH", "length_ang": 1.869, "bond_order": 0.64, "charge": -0.9, "hydrogen_bonds_accepted": 1, "angle_from_the_leaving_atom": 128}, {"atoms": "Ga2–F6", "group": "F", "length_ang": 1.842, "bond_order": 0.55, "charge": -0.65, "hydrogen_bonds_accepted": 0, "angle_from_the_leaving_atom": 117}]}, {"point": "saddle 2", "what": "Between the two ends of its descents, H9 moves from O4 to O1 and H13 moves from O1 to As5.", "unstable_mode_per_cm": "1216i", "that_mode_mostly_changes": ["O1–H13", "As5–H13"], "free_energy_at_25_C_kJ_per_mol": {"ωB97M-V": 50.5, "PBE0-D3(BJ)": 36.4, "r²SCAN-D4": 28.6, "LC-ωPBE-D3(BJ)": 36.1, "CCSD(T)": 64.5, "ωB97M-V in C-PCM": 58.4}, "energy_without_thermal_terms_by_ωB97M-V_kJ_per_mol": 15.3, "centre": "Ga2", "centre's_charge": 1.18, "centre's_neighbours": [{"atoms": "Ga2–As5", "group": "AsH₃, which leaves", "length_ang": 2.44, "bond_order": 0.8, "charge": 0.08}, {"atoms": "Ga2–O3", "group": "OH", "length_ang": 1.85, "bond_order": 0.69, "charge": -0.94, "hydrogen_bonds_accepted": 0, "angle_from_the_leaving_atom": 122}, {"atoms": "Ga2–O4", "group": "OH", "length_ang": 1.889, "bond_order": 0.6, "charge": -0.9, "hydrogen_bonds_accepted": 1, "angle_from_the_leaving_atom": 99}, {"atoms": "Ga2–F6", "group": "F", "length_ang": 1.849, "bond_order": 0.54, "charge": -0.66, "hydrogen_bonds_accepted": 0, "angle_from_the_leaving_atom": 112}], "other_changing_bonds": [{"atoms": "O1–H9", "length_ang": 1.021, "bond_order": 0.68}, {"atoms": "O1–H13", "length_ang": 1.312, "bond_order": 0.34}, {"atoms": "As5–H13", "length_ang": 1.727, "bond_order": 0.58}]}, {"point": "intermediate 2", "what": "an intermediate with the bond whole, and a new group other than water on the metal", "molecules": "AsGaH₅O₂F + H₂O", "free_energy_at_25_C_kJ_per_mol": {"ωB97M-V": -14.3, "PBE0-D3(BJ)": -15.6, "r²SCAN-D4": -19.1, "LC-ωPBE-D3(BJ)": -29.8, "CCSD(T)": -5.0, "ωB97M-V in C-PCM": 12.7}, "energy_without_thermal_terms_by_ωB97M-V_kJ_per_mol": -49.7, "centre": "Ga2", "centre's_charge": 1.25, "centre's_neighbours": [{"atoms": "Ga2–As5", "group": "AsH₃, which leaves", "length_ang": 2.481, "bond_order": 0.69, "charge": 0.39}, {"atoms": "Ga2–O3", "group": "OH", "length_ang": 1.838, "bond_order": 0.7, "charge": -0.94, "hydrogen_bonds_accepted": 0, "angle_from_the_leaving_atom": 114}, {"atoms": "Ga2–O4", "group": "OH", "length_ang": 1.849, "bond_order": 0.66, "charge": -0.9, "hydrogen_bonds_accepted": 1, "angle_from_the_leaving_atom": 107}, {"atoms": "Ga2–F6", "group": "F", "length_ang": 1.836, "bond_order": 0.55, "charge": -0.65, "hydrogen_bonds_accepted": 0, "angle_from_the_leaving_atom": 104}]}, {"point": "saddle 3", "what": "Between the two ends of its descents, Ga2–As5 breaks.", "unstable_mode_per_cm": "20i", "that_mode_mostly_changes": ["Ga2–As5"], "free_energy_at_25_C_kJ_per_mol": {"ωB97M-V": -16.7, "PBE0-D3(BJ)": -6.7, "r²SCAN-D4": -18.5, "LC-ωPBE-D3(BJ)": -17.2, "CCSD(T)": -8.8, "ωB97M-V in C-PCM": -13.6}, "energy_without_thermal_terms_by_ωB97M-V_kJ_per_mol": -48.9, "note": "By ωB97M-V, with the thermal terms, it lies under a neighbouring minimum, and so is no barrier from that side.", "centre": "Ga2", "centre's_charge": 1.39, "centre's_neighbours": [{"atoms": "Ga2–As5", "group": "AsH₃, which leaves", "length_ang": 3.472, "bond_order": 0.13, "charge": 0.15}, {"atoms": "Ga2–O1", "group": "OH", "length_ang": 1.823, "bond_order": 0.71, "charge": -0.93, "hydrogen_bonds_accepted": 0, "angle_from_the_leaving_atom": 80}, {"atoms": "Ga2–O3", "group": "OH₂", "length_ang": 2.013, "bond_order": 0.38, "charge": -0.67, "hydrogen_bonds_accepted": 0, "angle_from_the_leaving_atom": 177}, {"atoms": "Ga2–O4", "group": "OH", "length_ang": 1.823, "bond_order": 0.71, "charge": -0.93, "hydrogen_bonds_accepted": 0, "angle_from_the_leaving_atom": 80}, {"atoms": "Ga2–F6", "group": "F", "length_ang": 1.818, "bond_order": 0.57, "charge": -0.64, "hydrogen_bonds_accepted": 0, "angle_from_the_leaving_atom": 82}]}, {"point": "the products' complex", "molecules": "GaH₄O₃F + AsH₃", "free_energy_at_25_C_kJ_per_mol": {"ωB97M-V": -19.3, "PBE0-D3(BJ)": -13.7, "r²SCAN-D4": -22.3, "LC-ωPBE-D3(BJ)": -22.7, "CCSD(T)": -13.2, "ωB97M-V in C-PCM": -7.2}, "energy_without_thermal_terms_by_ωB97M-V_kJ_per_mol": -54.4, "centre": "Ga2", "centre's_charge": 1.44, "centre's_neighbours": [{"atoms": "Ga2–As5", "group": "AsH₃, which leaves", "length_ang": 4.039, "bond_order": 0, "charge": 0.14}, {"atoms": "Ga2–O1", "group": "OH", "length_ang": 1.822, "bond_order": 0.72, "charge": -0.93, "hydrogen_bonds_accepted": 0}, {"atoms": "Ga2–O3", "group": "OH₂", "length_ang": 1.995, "bond_order": 0.39, "charge": -0.68, "hydrogen_bonds_accepted": 0}, {"atoms": "Ga2–O4", "group": "OH", "length_ang": 1.82, "bond_order": 0.73, "charge": -0.93, "hydrogen_bonds_accepted": 0}, {"atoms": "Ga2–F6", "group": "F", "length_ang": 1.82, "bond_order": 0.57, "charge": -0.64, "hydrogen_bonds_accepted": 0}]}], "barrier": {"at_25_C_kJ_per_mol": {"ωB97M-V": 88.3, "PBE0-D3(BJ)": 77.5, "r²SCAN-D4": 74.0, "LC-ωPBE-D3(BJ)": 72.3, "CCSD(T)": 94.9, "ωB97M-V in C-PCM": 100.6}, "range_over_the_methods_kJ_per_mol": 28.3, "that_range_as_percent_of_ωB97M-V's_barrier": 32, "by_ωB97M-V_it_runs": "from intermediate 1 to saddle 2", "its_parts_by_ωB97M-V_kJ_per_mol": {"energy_in_a_vacuum": 134.0, "the_continuum": -32.4, "zero_point_energy": -15.2, "thermal_enthalpy": -1.5, "minus_T_times_entropy": 3.4}, "the_same_rise_by_the_structures'_B3LYP-D4_kJ_per_mol": 81.0}, "rates": [{"celsius": 25, "barrier_by_ωB97M-V_kJ_per_mol": 88.3, "log10_of_the_rate_per_second_with_1_mol_per_L_of_etchant": {"ωB97M-V": -2.7, "PBE0-D3(BJ)": -0.8, "r²SCAN-D4": -0.2, "LC-ωPBE-D3(BJ)": 0.1, "CCSD(T)": -3.8, "ωB97M-V in C-PCM": -4.8}}, {"celsius": 80, "barrier_by_ωB97M-V_kJ_per_mol": 88.7, "log10_of_the_rate_per_second_with_1_mol_per_L_of_etchant": {"ωB97M-V": -0.3, "PBE0-D3(BJ)": 1.3, "r²SCAN-D4": 1.9, "LC-ωPBE-D3(BJ)": 2.1, "CCSD(T)": -1.2, "ωB97M-V in C-PCM": -2.1}}], "net_reaction": {"about": "That bond's reaction with the neutral reagent, between separate molecules in the continuum with no explicit water, each at 1 mol/L but for water, which is pure. Against eight measured equilibria, ωB97M-V's net reactions are 28 kJ/mol (109%) too favourable for the four in which HF replaces a borate's OH, and 6 (47%) off on average for the rest. Against the NBS tables (Wagman et al., J. Phys. Chem. Ref. Data 11, Suppl. 2, 1982), ωB97M-V in SMD hydrates a lone HF 14 kJ/mol (43%) too weakly, and a water 4 kJ/mol (16%) too strongly, which by itself makes the side with HF too high.", "smiles": "F + [OH][Ga]([OH])(<-[OH2])[AsH2] >> [AsH3] + [OH][Ga]([OH])(<-[OH2])[F]", "free_energy_at_25_C_kJ_per_mol": {"ωB97M-V": -44.9, "PBE0-D3(BJ)": -34.4, "r²SCAN-D4": -46.0, "LC-ωPBE-D3(BJ)": -45.8, "CCSD(T)": -40.4, "ωB97M-V in C-PCM": -43.2}, "energy_without_thermal_terms_by_ωB97M-V_kJ_per_mol": -36.1}, "other_saddles_or_held_points": {"about": "These are the structures' own B3LYP-D4 energies, with no thermal terms, above the reactants' complex. None is on the paths above.", "list": [{"between": ["intermediate 2", "an intermediate with the bond whole, and no new group other than water on the metal"], "is_a_saddle": true, "energy_kJ_per_mol": 66.5, "changing_bonds_ang": ["Ga–F 2.45", "O–H 1.05", "F–H 1.39"]}, {"between": ["the products' complex", "an intermediate with the bond whole, and no new group other than water on the metal"], "is_a_saddle": true, "energy_kJ_per_mol": 70.5, "changing_bonds_ang": ["Ga–As 2.53", "Ga–F 2.44", "O–H 1.07", "F–H 1.33"]}, {"between": ["the reactants' complex", "an intermediate with the bond whole, and no new group other than water on the metal"], "is_a_saddle": true, "energy_kJ_per_mol": 78.9, "changing_bonds_ang": ["As–H 1.65", "F–H 1.54", "F–H 1.35"]}]}, "starts_in_the_search": 10774, "doubts": ["Some of these results are doubtful; see the notes after them."], "series": ["Ga(OH)₂(H₂O) bound to an element of group V, in which what changes is the group that leaves", "M(OH)₂(H₂O)–AsH₂, in which what changes is the element M", "Ga(OH)₂(H₂O)–AsH₂ with each etchant"], "structures_ang": {"the separate cluster": ["O 1.204 1.830 0.206", "Ga 0.105 0.478 -0.433", "O -0.895 -0.061 1.330", "O -1.271 1.436 -1.225", "As 0.986 -1.588 -1.354", "H 2.050 1.479 0.519", "H -0.441 -0.756 1.840", "H -1.039 0.674 1.952", "H -1.886 0.853 -1.692", "H 1.527 -2.030 0.004", "H -0.340 -2.316 -1.146"], "the reactants' complex": ["O -1.544 1.704 0.447", "Ga -0.546 0.160 0.364", "O 0.145 0.225 -1.523", "O 1.192 0.875 1.028", "As -1.117 -2.019 1.229", "F 2.398 1.082 -1.074", "H -2.488 1.510 0.548", "H 0.145 -0.643 -1.962", "H 1.635 0.299 1.673", "H 1.836 0.996 0.210", "H -0.354 -2.717 0.106", "H -2.430 -2.034 0.450", "H 1.128 0.562 -1.496"], "saddle 1": ["O 0.966 0.229 1.775", "Ga 0.123 -0.080 0.169", "O -1.747 0.041 1.051", "O -0.025 1.738 -0.654", "As -0.037 -1.963 -1.335", "F 2.120 0.885 -1.020", "H 1.928 0.234 1.660", "H -1.897 0.846 1.578", "H -0.607 1.771 -1.432", "H 0.984 1.594 -0.987", "H 1.370 -2.434 -0.980", "H -0.679 -2.840 -0.262", "H -2.500 -0.023 0.437"], "intermediate 1": ["O 0.687 2.240 -1.158", "Ga 0.041 -0.631 0.738", "O 1.434 -0.227 -0.682", "O -0.816 1.030 0.724", "As -0.939 -2.806 0.339", "F 1.183 -0.479 2.175", "H 1.258 2.926 -0.779", "H 1.403 -0.812 -1.458", "H 0.032 2.013 -0.445", "H -1.757 0.940 0.506", "H -2.031 -2.208 -0.546", "H -1.800 -2.705 1.596", "H 1.304 0.719 -1.011"], "saddle 2": ["O -1.633 1.597 0.839", "Ga 0.714 -0.499 -0.912", "O 2.557 -0.400 -0.787", "O 0.058 1.261 -1.114", "As -0.675 -1.205 0.967", "F 0.292 -1.388 -2.476", "H -1.274 2.145 1.559", "H 2.948 -1.266 -0.595", "H -0.963 1.651 0.071", "H 0.727 1.899 -1.406", "H 0.178 -1.739 2.081", "H -1.514 -2.399 0.614", "H -1.416 0.343 1.159"], "intermediate 2": ["O 0.299 -1.966 1.976", "Ga -0.117 0.044 -1.244", "O 1.362 0.623 -2.171", "O 0.044 -1.725 -0.734", "As -0.596 1.346 0.813", "F -1.635 0.239 -2.259", "H 0.541 -1.078 2.279", "H 1.264 1.543 -2.460", "H 0.228 -1.878 0.992", "H 0.754 -2.175 -1.216", "H -0.834 2.810 0.604", "H 0.493 1.316 1.841", "H -1.804 0.903 1.577"], "saddle 3": ["O -1.039 1.538 0.312", "Ga 0.281 0.661 -0.590", "O 1.001 2.269 -1.563", "O 1.801 -0.060 0.113", "As -1.075 -1.985 1.202", "F -0.256 -0.344 -2.006", "H -1.562 0.901 0.823", "H 0.377 2.735 -2.149", "H 1.930 0.208 1.035", "H 1.811 2.124 -2.084", "H -0.426 -3.272 0.710", "H -2.374 -2.676 1.602", "H -0.470 -2.098 2.596"], "the products' complex": ["O -1.284 -1.518 0.284", "Ga 0.527 -1.531 0.077", "O 1.048 -0.022 -1.118", "O 1.130 -3.067 -0.692", "As -0.812 2.268 0.379", "F 1.456 -0.988 1.544", "H -1.601 -0.630 0.513", "H 0.854 -0.154 -2.064", "H 2.093 -3.151 -0.624", "H 0.586 0.815 -0.847", "H -0.421 2.777 1.757", "H -2.111 1.632 0.850", "H -1.464 3.570 -0.058"]}, "notes_on_the_results": {"doubts": ["For saddle 3: the surface is so flat that the vibrations don't confirm it as a saddle."]}, "run_times": ["search by a learned potential (OrbMol-v2) plus a model of solvation, 4 runs (11 to 13 atoms): 94 to 1,077 s each on 16 vCPUs (AMD EPYC, Intel Xeon).", "convergence of saddles, with the descents to their ends, by B3LYP-D4 in C-PCM water, in PySCF, 7 runs (13 atoms): 329 to 646 s each on 4 vCPUs (AMD EPYC, Intel Xeon).", "relaxation of the lowest candidates by B3LYP-D4 in C-PCM water, in PySCF, 8 runs (2 to 13 atoms): 12 to 454 s each on 4 vCPUs (AMD EPYC).", "vibrations by B3LYP-D4 in C-PCM water, in PySCF, 7 runs (13 atoms): 102 to 215 s each on 16 vCPUs (AMD EPYC, Intel Xeon).", "def2-TZVPD single points in PySCF, in four functionals in SMD water, and in ωB97M-V also in C-PCM and a vacuum, 13 runs (2 to 13 atoms): 11 to 409 s each on 4 vCPUs (AMD EPYC, Intel Xeon).", "vibrations by B3LYP-D4 in C-PCM water, in PySCF, 4 runs (2 to 11 atoms): 7 to 272 s each on 4 vCPUs (AMD EPYC).", "search by a learned potential (OrbMol-v2) plus a model of solvation, 3 runs (2 to 9 atoms): 11 to 130 s each on 4 vCPUs (AMD EPYC)."]}